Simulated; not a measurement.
{"formula": "La5MnOs3O16", "space_group": "P-1", "property": "surface energy and band edges", "of": {"face": "(0 0 1)", "terminations": ["O, with La at 0.69 Å beneath it as cut", "Os, with 2 O at 0.24 Å beneath it as cut"]}, "method": {"name": "r²SCAN+U (U = 1.7 eV on Mn) on a slab", "program": "dft"}, "notes": ["The cut breaks 15.6 La–O (2.41 to 2.99 Å), 6.2 Os–O (1.99 Å) and 3.1 Os–Os (2.42 Å) bonds per nm², for the two new faces together.", "The slab's two sides differ, so its energy and stress are their means, and any pair of numbers is in the order of the terminations.", "With a U, the d or f electrons at a face may have several states, and no other was sought.", "The slab is bare and stoichiometric. A learned potential (PET-OMat) chose its cut.", "The values leave out spin–orbit coupling.", "The remaining notes are on the crystal's structure and ground state.", "With spin–orbit coupling a gap in r²SCAN+U is usually too narrow, so it needn't be nearer the real one than the gap without.", "The magnetic orders were compared without spin–orbit coupling, which is strong on Os, and can change which is lowest.", "r²SCAN+U can choose the wrong magnetic order, or give one to a crystal that really has none."], "caution": "Some of these results are doubtful; see the notes after them.", "structure": {"cell": {"a": 5.665, "b": 5.672, "c": 10.17, "alpha": 93.97, "beta": 93.65, "gamma": 90.82}, "sites": [["La", "1a", 0, 0, 0], ["La", "2i", 0.0312, 0.5043, 0.7078], ["La", "2i", 0.4911, 0.972, 0.296], ["Mn", "1h", 0.5, 0.5, 0.5], ["Os", "1b", 0, 0, 0.5], ["Os", "2i", 0.4476, 0.4462, 0.1074], ["O", "2i", 0.0771, 0.0763, 0.6877], ["O", "2i", 0.1782, 0.2912, 0.4665], ["O", "2i", 0.2137, 0.6897, 0.1309], ["O", "2i", 0.2303, 0.2234, 0.1751], ["O", "2i", 0.2962, 0.8179, 0.4953], ["O", "2i", 0.3014, 0.779, 0.8688], ["O", "2i", 0.3165, 0.3087, 0.9317], ["O", "2i", 0.4607, 0.4604, 0.7032]], "relaxed_in": "r²SCAN+U (U = 1.7 eV on Mn)", "starting_structure": "a calculated one from the Materials Project", "slab": {"atoms": 100, "thickness_A": 40.5, "surface_cell": {"a": 5.66, "b": 5.67, "gamma": 90.8}}}, "values": {"mean_surface_energy_J_per_m2": null, "ionisation_energy_eV": null, "electron_affinity_eV": null}, "ground_state": {"method": "r²SCAN+U", "program": "dft", "energy_above_hull_meV_per_atom": 0, "magnetic_order": "antiferromagnetic"}, "notes_on_the_results": {"notes": ["Those differ slightly, which adds to the error of any difference between the runs, and can by itself fail a check.", "As cut, the slab has an electric field inside, from a polar cut or from charge that passes between its sides, and it wasn't relaxed. Another termination of this face needn't have one. Such a field tilts a slab's levels, and makes its energy depend on its thickness. So its figures are unreliable, and none is given as a value.", "The remaining notes are on the crystal's structure and ground state.", "The ground state's band edges weren't searched for again with spin–orbit coupling, so its gap with that may be too wide.", "The crystal has moments on Os, which has no U, and in our tests on such compounds the gap in r²SCAN+U was typically a third of HSE06's."], "on_the_method": {"known_error": "None applies, since it gives no value."}}, "run_times": {"this_property": ["The learned potential PET-OMat, first guess at the structure, which DFT may not use (50 atoms): 13 s on 4 vCPUs (Intel Xeon).", "The learned potential PET-OMat, screening and relaxations of candidate slabs, 6 runs: from 10 s (at most 96 atoms) to 27 min (at most 200 atoms, 12 faces) on 16 vCPUs, summing to 47 min.", "r²SCAN+U relaxation in a fixed cell, 4 runs (spin-polarised, cell with vacuum): from 8.8 min (200 atoms, 3 k-points, 10 steps) to 39 min (200 atoms, 3 k-points, 21 steps) on 16 vCPUs, summing to 72 min.", "r²SCAN+U relaxation in a fixed cell, 2 runs (300 atoms, 3 k-points, spin-polarised, cell with vacuum): 6.0 min (6 steps) and 24 min (15 steps) on 32 vCPUs (AMD EPYC).", "r²SCAN+U single point, 13 runs (spin-polarised): from 55 s (50 atoms, 50 k-points) to 13 min (150 atoms, 10 k-points, cell with vacuum) on 16 vCPUs, summing to 89 min.", "r²SCAN+U single point, 5 runs (spin-polarised, cell with vacuum): from 10 min (300 atoms, 8 k-points) to 23 min (150 atoms, 30 k-points) on 32 vCPUs, summing to 79 min.", "r²SCAN+U single point with band energies, 2 runs (300 atoms, 8 k-points, bands at 11 k-points, spin-polarised, cell with vacuum): 20 to 31 min each on 32 vCPUs.", "r²SCAN+U single point with band energies, 3 runs (spin-polarised): from 40 s (50 atoms, 12 k-points, bands at 1 k-point) to 30 min (150 atoms, 10 k-points, bands at 14 k-points, cell with vacuum) on 16 vCPUs, summing to 31 min.", "r²SCAN+U single point (100 atoms, 25 k-points, spin-polarised, cell with vacuum): 20 min on 32 vCPUs (AMD EPYC).", "r²SCAN+U single point, out of memory (100 atoms, 100 k-points, spin-polarised, cell with vacuum): 71 s on 32 vCPUs (Intel Xeon).", "HSE06 single point with band energies (50 atoms, 12 k-points, bands at 6 k-points, spin-polarised): 96 s on 32 vCPUs (AMD EPYC).", "HSE06 single point (100 atoms, 3 k-points, spin-polarised, cell with vacuum): 14 min on 32 vCPUs (Intel Xeon).", "Together these used 169 vCPU-hours.", "These runs were for 6 cuts of its faces together."]}}